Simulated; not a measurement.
{"material": "amorphous Zr₀.₇Mg₀.₃O₁.₇ on monolayer WS₂", "family": "amorphous insulators on monolayer channels", "design": {"channel": "WS2", "host": "Zr", "guest": "Mg", "share": 0.3, "nitrogen": 0}, "what": "one periodic stack of partly crystallised Zr₀.₇Mg₀.₃O₁.₇ and monolayer WS₂, with two interfaces", "formula": "Mg13W12Zr30H8O77S24", "method": "A stack is periodic, with one perfect trigonal prismatic sheet of 12 formula units between the two faces of a film of the insulator. The film was melted and quenched alone by the learned potential PET-MAD, with every mass set to 25 u, and four hydrogens on each face, which extra anions balance (two H₂O in an oxide). Restraints kept it within 21 Å, the anions apart, and each hydrogen on an anion near its face. That potential, with D3's dispersion, laid the sheet on the film and set the stack's height. Then r²SCAN+rVV10 relaxed its atoms for up to about eight steps at Γ, and r²SCAN at one other k-point lined up the sheet and the film's middle by the potentials at their atoms. The insulator's edges are medians over 6 cells of the glass alone, which PET-MAD quenched and r²SCAN relaxed. They are from PBE0 with 1/ε∞ of exact exchange, in one snapshot of PET-MAD's zero-point and 300 K vibrations. The sheet is cut from the 2H crystal, as r²SCAN+rVV10 relaxes that. Its edges are the free sheet's in HSE06, each moved as spin–orbit coupling moves r²SCAN's. The code is our DFT code, but for the crystal, the spin–orbit shifts and the glass's ε∞, which are VASP's.", "check_against_measurements": {"summary": "This method failed its check, against 20 barriers for holes by photoemission on MoS₂ and WS₂ of one or more layers. A change of insulator was 1.31 eV off (root mean square), where 0.5 was allowed and predicting no change gives 1.28. The values were 1.0 eV off, and the worst, one each of TiO₂ and ZnO, 2.5 eV. Three changes of channel on silica were 0.95 eV off, against 0.57. Six conduction edges by internal photoemission were from 0.4 eV too low to 1.4 eV too high. These figures are from before hydrogen was tethered to the anions in the melt. The channel's gap, which the barrier for electrons subtracts, is unchecked, as are the density, the permittivity and the bonds.", "properties": {}}, "caveats": ["The barriers rest on the dipoles of the film's faces, which the potential and the assumed amount of hydrogen set, and the standard errors leave that out. The potential feels no long-range field, and nothing keeps a film unpolarised. So a stack's barriers are for the film's middle, between faces whose own can differ by 2 eV. An insulator that is grown on a sheet may meet it quite differently, and its screening of the sheet's gap isn't included.", "A stack has a gap if r²SCAN gives it over 0.3 eV at its one k-point. The others are averaged in, and the mean is unsound if they are the majority.", "By our own rule, a cell is partly crystallised if its cations' strongest Bragg peak is over half a perfect crystal's. Glassy ones have 0.15 to 0.4 of it, and some lie between.", "The hybrid's gaps of these glasses can miss those of real films by about 2 eV either way. Silica's is 9.9 eV against a measured 8.9 (Afanas'ev and Stesmans, 2000).", "The quick quench leaves defects in some films, such as molecules of water, or silicon with under four anions."], "against_photoemission": "This very pair wasn't compared. In the check's ZrO₂ on monolayer WS₂, the barrier for holes is 0.57 eV below one group's measured value. This design may miss by another amount.", "this_stack": {"electron_barrier_ev": 2.05, "hole_barrier_ev": 1.58, "r2scan_gap_at_one_k_point_ev": 2.457}, "mean_of_all_stacks": {"electron_barrier_ev": 2.061, "hole_barrier_ev": 1.567, "percent_with_a_gap": 100.0}, "partly_crystallised": true, "strongest_bragg_peak_of_the_cations": 0.506, "closest_pair_across_without_hydrogen": {"atoms": "S–O", "angstrom": 3.06}, "hydrogens_on_no_anion": 0, "oxygens_with_two_or_more_hydrogens": 0, "quench_ps": 13.8, "structure_from_learned_potential": {"lattice_angstrom": [[10.97, 0.0, 0.0], [-5.485, 9.5, 0.0], [0.0, 0.0, 24.5]], "sites_fractional": [["W", 0.175, 0.6916, 0.0576], ["S", 0.8407, 0.3564, 0.9938], ["S", 0.8403, 0.357, 0.1212], ["W", 0.3398, 0.0232, 0.0574], ["S", 0.0082, 0.6906, 0.9939], ["S", 0.0068, 0.6907, 0.1197], ["W", 0.1734, 0.1896, 0.0577], ["S", 0.8396, 0.8567, 0.9936], ["S", 0.8406, 0.857, 0.1212], ["W", 0.3409, 0.5239, 0.058], ["S", 0.0064, 0.1897, 0.9942], ["S", 0.0065, 0.1898, 0.1215], ["W", 0.5065, 0.8568, 0.0576], ["S", 0.1742, 0.5244, 0.9949], ["S", 0.1733, 0.5238, 0.1213], ["W", 0.5067, 0.3569, 0.0579], ["S", 0.1743, 0.0243, 0.9933], ["S", 0.1731, 0.0231, 0.1211], ["W", 0.673, 0.6905, 0.0577], ["S", 0.3402, 0.357, 0.994], ["S", 0.3402, 0.3566, 0.1215], ["W", 0.8397, 0.023, 0.0577], ["S", 0.5061, 0.6899, 0.9938], ["S", 0.5066, 0.6904, 0.1217], ["W", 0.6736, 0.1899, 0.0575], ["S", 0.3404, 0.8573, 0.9934], ["S", 0.34, 0.8574, 0.1215], ["W", 0.8404, 0.5227, 0.0573], ["S", 0.5064, 0.1907, 0.9938], ["S", 0.5068, 0.1903, 0.121], ["W", 0.0071, 0.8578, 0.057], ["S", 0.6739, 0.524, 0.9944], ["S", 0.6742, 0.5238, 0.1212], ["W", 0.0065, 0.3563, 0.0578], ["S", 0.6734, 0.0233, 0.9937], ["S", 0.6735, 0.0236, 0.1213], ["Zr", 0.6045, 0.5458, 0.8123], ["O", 0.6004, 0.1958, 0.5002], ["Zr", 0.7111, 0.7611, 0.5075], ["Zr", 0.2273, 0.8526, 0.8008], ["O", 0.9436, 0.1071, 0.6468], ["O", 0.0761, 0.3769, 0.8846], ["O", 0.5956, 0.5902, 0.3796], ["O", 0.203, 0.8191, 0.6988], ["O", 0.2258, 0.8845, 0.3478], ["Zr", 0.5813, 0.4138, 0.6967], ["Mg", 0.9088, 0.1171, 0.3728], ["O", 0.1622, 0.3291, 0.4809], ["O", 0.3001, 0.4462, 0.5754], ["O", 0.4449, 0.2523, 0.5588], ["Zr", 0.8865, 0.407, 0.6305], ["Zr", 0.8521, 0.1449, 0.7134], ["O", 0.0277, 0.6792, 0.245], ["Zr", 0.1431, 0.2932, 0.6254], ["O", 0.8697, 0.9348, 0.5487], ["O", 0.0844, 0.753, 0.4311], ["O", 0.366, 0.7747, 0.7696], ["Mg", 0.2553, 0.0859, 0.5534], ["Zr", 0.4503, 0.6186, 0.4215], ["Zr", 0.6454, 0.2153, 0.8091], ["Zr", 0.4963, 0.9235, 0.7131], ["O", 0.2531, 0.4637, 0.6809], ["O", 0.7504, 0.9235, 0.3557], ["Zr", 0.2599, 0.2589, 0.4277], ["O", 0.3991, 0.0322, 0.7591], ["O", 0.0649, 0.7227, 0.5519], ["O", 0.5324, 0.5595, 0.4923], ["O", 0.3145, 0.6929, 0.5661], ["Mg", 0.4314, 0.8486, 0.5102], ["Zr", 0.5931, 0.4061, 0.5118], ["O", 0.7925, 0.5172, 0.672], ["Mg", 0.0033, 0.1241, 0.5055], ["O", 0.526, 0.303, 0.3233], ["O", 0.3042, 0.4335, 0.3817], ["O", 0.9396, 0.0273, 0.8665], ["O", 0.1236, 0.5936, 0.3498], ["O", 0.4362, 0.7475, 0.3672], ["O", 0.6752, 0.9403, 0.6775], ["O", 0.7705, 0.6194, 0.5382], ["Mg", 0.7567, 0.6437, 0.6169], ["O", 0.5183, 0.1236, 0.8661], ["O", 0.1943, 0.49, 0.7848], ["O", 0.05, 0.6342, 0.7703], ["O", 0.6008, 0.8195, 0.4578], ["O", 0.4805, 0.2269, 0.6662], ["Zr", 0.8, 0.2705, 0.4798], ["O", 0.781, 0.6701, 0.7678], ["O", 0.35, 0.9698, 0.5465], ["Mg", 0.0016, 0.9713, 0.6134], ["O", 0.9009, 0.8006, 0.6558], ["O", 0.6192, 0.767, 0.5812], ["O", 0.2256, 0.0671, 0.4728], ["Mg", 0.0814, 0.0339, 0.8169], ["O", 0.3795, 0.7308, 0.6687], ["Zr", 0.2262, 0.8043, 0.6082], ["O", 0.8639, 0.7847, 0.4456], ["O", 0.5715, 0.4013, 0.8742], ["O", 0.427, 0.9351, 0.4378], ["O", 0.8513, 0.1617, 0.5294], ["Zr", 0.5501, 0.1475, 0.5885], ["Mg", 0.3536, 0.6528, 0.8301], ["O", 0.2084, 0.6951, 0.8587], ["O", 0.2592, 0.229, 0.8184], ["Zr", 0.5866, 0.9544, 0.3866], ["O", 0.2513, 0.1294, 0.3653], ["O", 0.2938, 0.6401, 0.462], ["Zr", 0.1775, 0.4971, 0.521], ["O", 0.7691, 0.1495, 0.4147], ["Zr", 0.3781, 0.0812, 0.3158], ["O", 0.1811, 0.9725, 0.6222], ["Mg", 0.4142, 0.0882, 0.471], ["O", 0.3337, 0.0747, 0.2388], ["O", 0.8516, 0.3048, 0.8294], ["O", 0.4247, 0.9873, 0.649], ["O", 0.4637, 0.3076, 0.4428], ["O", 0.0301, 0.0878, 0.4249], ["O", 0.5162, 0.6396, 0.8437], ["O", 0.7392, 0.1851, 0.6376], ["O", 0.2072, 0.9708, 0.8543], ["O", 0.5817, 0.9857, 0.5612], ["O", 0.5343, 0.0487, 0.331], ["O", 0.988, 0.4706, 0.4901], ["Zr", 0.4314, 0.6185, 0.6177], ["O", 0.6704, 0.0799, 0.7593], ["Zr", 0.0255, 0.515, 0.8413], ["Zr", 0.943, 0.6337, 0.488], ["O", 0.6341, 0.3713, 0.7719], ["O", 0.1271, 0.1524, 0.5703], ["Zr", 0.2335, 0.3312, 0.7579], ["O", 0.0705, 0.6026, 0.6488], ["O", 0.7535, 0.4492, 0.454], ["O", 0.091, 0.9194, 0.7556], ["O", 0.2604, 0.4901, 0.2506], ["O", 0.5601, 0.5413, 0.6416], ["O", 0.0215, 0.2753, 0.3285], ["Zr", 0.1921, 0.6047, 0.7137], ["O", 0.0393, 0.3845, 0.5893], ["Zr", 0.2844, 0.0504, 0.6941], ["Mg", 0.2636, 0.756, 0.4009], ["Mg", 0.9491, 0.2001, 0.8466], ["O", 0.9812, 0.8649, 0.3381], ["O", 0.9542, 0.3529, 0.7014], ["Zr", 0.7831, 0.7602, 0.3687], ["Zr", 0.0262, 0.6975, 0.3222], ["O", 0.8243, 0.5932, 0.3463], ["O", 0.458, 0.4577, 0.7509], ["Mg", 0.3674, 0.1651, 0.8642], ["Zr", 0.1788, 0.454, 0.3237], ["Zr", 0.9455, 0.7222, 0.7197], ["O", 0.732, 0.3693, 0.5726], ["Zr", 0.1061, 0.9452, 0.4066], ["O", 0.2196, 0.2046, 0.6921], ["O", 0.8955, 0.5629, 0.8789], ["Mg", 0.6436, 0.4346, 0.3823], ["O", 0.0043, 0.1715, 0.7697], ["Zr", 0.7467, 0.0016, 0.5959], ["H", 0.247, 0.4695, 0.2124], ["H", 0.3849, 0.0911, 0.2052], ["H", 0.0243, 0.682, 0.2058], ["H", 0.5, 0.3575, 0.3004], ["H", 0.5757, 0.4329, 0.9114], ["H", 0.7997, 0.497, 0.8891], ["H", 0.9081, 0.9712, 0.899], ["H", 0.1544, 0.3983, 0.9079]]}, "structure_after_r2scan": {"lattice_angstrom": [[10.97, 0.0, 0.0], [-5.485, 9.5, 0.0], [0.0, 0.0, 24.5]], "sites_fractional": [["W", 0.1763, 0.7243, 0.0564], ["S", 0.8431, 0.39, 0.9923], ["S", 0.8427, 0.3911, 0.1205], ["W", 0.3428, 0.0576, 0.0567], ["S", 0.01, 0.7245, 0.992], ["S", 0.0088, 0.7242, 0.1195], ["W", 0.1754, 0.2233, 0.0572], ["S", 0.8417, 0.8905, 0.9928], ["S", 0.8429, 0.8901, 0.1208], ["W", 0.3428, 0.5584, 0.0574], ["S", 0.0087, 0.2227, 0.9935], ["S", 0.0091, 0.2241, 0.1213], ["W", 0.5095, 0.8909, 0.0568], ["S", 0.1769, 0.558, 0.993], ["S", 0.1755, 0.558, 0.1211], ["W", 0.5098, 0.3906, 0.057], ["S", 0.1768, 0.0587, 0.9923], ["S", 0.1754, 0.0567, 0.1208], ["W", 0.6756, 0.7236, 0.0568], ["S", 0.342, 0.3911, 0.9936], ["S", 0.3426, 0.3906, 0.1211], ["W", 0.8422, 0.0571, 0.0572], ["S", 0.5088, 0.724, 0.9928], ["S", 0.5099, 0.7246, 0.1212], ["W", 0.6759, 0.2238, 0.0566], ["S", 0.3431, 0.8911, 0.9923], ["S", 0.3426, 0.8905, 0.1206], ["W", 0.8424, 0.5572, 0.0561], ["S", 0.5095, 0.2243, 0.9929], ["S", 0.5098, 0.2239, 0.121], ["W", 0.0096, 0.8913, 0.0562], ["S", 0.6752, 0.557, 0.9924], ["S", 0.6768, 0.5575, 0.1207], ["W", 0.0097, 0.3908, 0.0568], ["S", 0.6762, 0.0572, 0.9926], ["S", 0.6756, 0.0576, 0.121], ["Zr", 0.5932, 0.5293, 0.8213], ["O", 0.6094, 0.2032, 0.5024], ["Zr", 0.7166, 0.7527, 0.507], ["Zr", 0.2252, 0.843, 0.8004], ["O", 0.9453, 0.0998, 0.6455], ["O", 0.0599, 0.3759, 0.8842], ["O", 0.5995, 0.5816, 0.3716], ["O", 0.2484, 0.8216, 0.6976], ["O", 0.2304, 0.8766, 0.3541], ["Zr", 0.5909, 0.4301, 0.7032], ["Mg", 0.9184, 0.1091, 0.3697], ["O", 0.1646, 0.318, 0.4808], ["O", 0.3077, 0.4365, 0.5756], ["O", 0.4457, 0.2436, 0.5596], ["Zr", 0.9014, 0.4049, 0.634], ["Zr", 0.8481, 0.1323, 0.7116], ["O", 0.0351, 0.6659, 0.2464], ["Zr", 0.1498, 0.2802, 0.6242], ["O", 0.8635, 0.9236, 0.5507], ["O", 0.1066, 0.7525, 0.4414], ["O", 0.3677, 0.7708, 0.7757], ["Mg", 0.2574, 0.0745, 0.5531], ["Zr", 0.4588, 0.6047, 0.4188], ["Zr", 0.6315, 0.194, 0.806], ["Zr", 0.4915, 0.91, 0.7119], ["O", 0.2451, 0.4485, 0.6809], ["O", 0.7607, 0.9227, 0.3458], ["Zr", 0.2622, 0.2478, 0.4264], ["O", 0.4051, 0.0333, 0.7622], ["O", 0.027, 0.6841, 0.5604], ["O", 0.5317, 0.555, 0.4914], ["O", 0.3004, 0.6756, 0.5749], ["Mg", 0.4307, 0.8274, 0.5205], ["Zr", 0.5888, 0.398, 0.5093], ["O", 0.8022, 0.5065, 0.6812], ["Mg", 0.0019, 0.1158, 0.5051], ["O", 0.5283, 0.2922, 0.3208], ["O", 0.3054, 0.4249, 0.381], ["O", 0.9433, 0.0254, 0.8649], ["O", 0.126, 0.588, 0.3538], ["O", 0.4346, 0.734, 0.3669], ["O", 0.6765, 0.9368, 0.672], ["O", 0.7638, 0.6071, 0.5333], ["Mg", 0.7835, 0.6019, 0.6117], ["O", 0.5221, 0.1261, 0.8689], ["O", 0.1889, 0.4814, 0.7857], ["O", 0.0482, 0.6333, 0.7673], ["O", 0.6493, 0.8024, 0.4382], ["O", 0.4938, 0.2423, 0.6709], ["Zr", 0.8031, 0.263, 0.4743], ["O", 0.7503, 0.6474, 0.7631], ["O", 0.3197, 0.9289, 0.5436], ["Mg", 0.9969, 0.9576, 0.6153], ["O", 0.9015, 0.7772, 0.6527], ["O", 0.5896, 0.7715, 0.5664], ["O", 0.246, 0.0667, 0.471], ["Mg", 0.0799, 0.0241, 0.8136], ["O", 0.4114, 0.7105, 0.6791], ["Zr", 0.205, 0.7888, 0.606], ["O", 0.8824, 0.776, 0.4482], ["O", 0.4899, 0.3684, 0.8809], ["O", 0.4577, 0.9201, 0.4443], ["O", 0.8502, 0.1553, 0.5263], ["Zr", 0.5717, 0.1687, 0.5946], ["Mg", 0.343, 0.6409, 0.8342], ["O", 0.1871, 0.6771, 0.8588], ["O", 0.2511, 0.2147, 0.8142], ["Zr", 0.5949, 0.9414, 0.3821], ["O", 0.2471, 0.1194, 0.3641], ["O", 0.3148, 0.6358, 0.4679], ["Zr", 0.181, 0.4846, 0.5215], ["O", 0.7737, 0.139, 0.4112], ["Zr", 0.3737, 0.0704, 0.3165], ["O", 0.1829, 0.966, 0.625], ["Mg", 0.4219, 0.0566, 0.4781], ["O", 0.3152, 0.0418, 0.2401], ["O", 0.8433, 0.2918, 0.8246], ["O", 0.4452, 0.0051, 0.6499], ["O", 0.4716, 0.3181, 0.4392], ["O", 0.0308, 0.0745, 0.4266], ["O", 0.5046, 0.6246, 0.8513], ["O", 0.7511, 0.1867, 0.6359], ["O", 0.2053, 0.9621, 0.8536], ["O", 0.5792, 0.9998, 0.5623], ["O", 0.5277, 0.0348, 0.3324], ["O", 0.9925, 0.4587, 0.4881], ["Zr", 0.443, 0.6124, 0.6165], ["O", 0.6659, 0.0585, 0.7582], ["Zr", 0.0053, 0.5036, 0.8352], ["Zr", 0.9407, 0.6198, 0.4862], ["O", 0.6166, 0.3579, 0.7798], ["O", 0.1249, 0.1359, 0.5684], ["Zr", 0.229, 0.3226, 0.7559], ["O", 0.0785, 0.5969, 0.6541], ["O", 0.7569, 0.4406, 0.4532], ["O", 0.0926, 0.9041, 0.7525], ["O", 0.2701, 0.4906, 0.2505], ["O", 0.5835, 0.5492, 0.6388], ["O", 0.0313, 0.2727, 0.3279], ["Zr", 0.2078, 0.6032, 0.715], ["O", 0.0445, 0.375, 0.5899], ["Zr", 0.3025, 0.054, 0.6935], ["Mg", 0.2746, 0.7484, 0.4058], ["Mg", 0.9495, 0.1963, 0.8432], ["O", 0.9844, 0.8557, 0.3422], ["O", 0.9472, 0.3418, 0.7048], ["Zr", 0.784, 0.7605, 0.3732], ["Zr", 0.0298, 0.6913, 0.3244], ["O", 0.834, 0.5883, 0.3512], ["O", 0.4541, 0.457, 0.7553], ["Mg", 0.3632, 0.1592, 0.862], ["Zr", 0.1846, 0.4537, 0.3239], ["Zr", 0.9266, 0.708, 0.7229], ["O", 0.7369, 0.3877, 0.582], ["Zr", 0.1087, 0.9319, 0.411], ["O", 0.2236, 0.1973, 0.6899], ["O", 0.8494, 0.5456, 0.8619], ["Mg", 0.6468, 0.4286, 0.3795], ["O", 0.0023, 0.1608, 0.7672], ["Zr", 0.7427, 0.9996, 0.5927], ["H", 0.2532, 0.4342, 0.2184], ["H", 0.3434, 0.0033, 0.2105], ["H", 0.9978, 0.6662, 0.2111], ["H", 0.5096, 0.3493, 0.296], ["H", 0.4431, 0.4039, 0.9044], ["H", 0.8016, 0.4914, 0.8941], ["H", 0.9165, 0.9748, 0.8987], ["H", 0.1478, 0.412, 0.9034]]}, "definitions": "The barrier for holes is the channel's valence edge less the insulator's, and that for electrons is the insulator's conduction edge less the channel's. By our own rule, the glass's valence edge passes over one filled level for every 20 anions, which in oxides usually puts it 0.2 to 0.7 eV under the highest, and with nitrogen can put it further. Its conduction edge passes over up to as many empty levels that are spread over fewer than ten atoms.", "run_times": ["r²SCAN and HSE06 on the channel in our DFT code, 2 runs (3 to 12 atoms): 22 to 28 s each on 16 vCPUs (AMD EPYC, Intel Xeon).", "melt, quench and vibrations of the glass with PET-MAD, 6 runs (108 atoms): 1,157 to 1,258 s each on 4 vCPUs (Intel Xeon).", "r²SCAN relaxation of the glass in our DFT code, 6 runs (108 atoms): 94 to 515 s each on 16 vCPUs (AMD EPYC, Intel Xeon).", "levels of the glass in our DFT code, once with HSE06 and twice with dielectric-dependent PBE0, 6 runs (108 atoms): 250 to 481 s each on 16 vCPUs (AMD EPYC).", "melt and quench of the film with PET-MAD, 16 runs (128 atoms): 1,158 to 2,817 s each on 4 vCPUs (AMD EPYC, Intel Xeon).", "relaxation of the sheet on the film with PET-MAD and D3, 16 runs (164 atoms): 491 to 962 s each on 4 vCPUs (AMD EPYC).", "r²SCAN+rVV10 relaxation of the stack in our DFT code, 16 runs (164 atoms): 63 to 122 s each on 16 vCPUs (AMD EPYC)."]}